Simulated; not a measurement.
{"formula": "BiCu2RuO6", "space_group": "C2/c", "property": "magnetic ordering temperature, exchange couplings and magnons", "method": {"name": "r²SCAN linear response, with a classical Monte Carlo", "program": "The DFT code and UppASD 6.0.2", "known_error": "On insulators it came within a fifth of the measured ordering temperature for 10 of 16 in our first test, but within a quarter for only 3 of 11 in a second, where it gave 0.5 to 5 times the measured one."}, "notes": ["The spins are turned slightly, with all the electrons free to relax, and the energy is mapped on E = −Σ J e·e over pairs of unit vectors, so a positive J favours parallel spins.", "The response is on a k-mesh of 441 points, with 212 empty bands and a smearing of 0.1 eV.", "The response leaves out the U with which the crystal was relaxed.", "The Curie–Weiss temperature is much rougher than an ordering temperature, and can have the wrong sign where couplings compete.", "The values leave out spin–orbit coupling.", "The remaining notes are on the crystal's structure and ground state.", "The magnetic orders were compared without spin–orbit coupling, which is strong on Ru, and can change which is lowest.", "r²SCAN+U can choose the wrong magnetic order, or give one to a crystal that really has none.", "Where Cu is beyond divalent, the gap and the moments can be false: r²SCAN with a U gave both to LaCuO₃, whose films are paramagnetic metals (Wang et al., arXiv:2504.07369, 2025)."], "caution": "Some of these results are doubtful; see the notes after them.", "values": {"curie_temperature_K": null}, "structure": {"cell": {"a": 8.789, "b": 10.65, "c": 5.486, "beta": 91.93}, "sites": [["Bi", "4e", 0, 0.1438, 0.25], ["Cu", "8f", 0.1969, 0.4104, 0.3058], ["Ru", "4e", 0, 0.6881, 0.25], ["O", "8f", 0.1085, 0.2943, 0.0677], ["O", "8f", 0.1251, 0.1808, 0.6072], ["O", "8f", 0.1434, 0.4365, 0.6522]], "relaxed_in": "r²SCAN+U (U = 3 eV on Cu)", "starting_structure": "a calculated one from the Alexandria database"}, "ground_state": {"method": "r²SCAN+U", "program": "dft", "energy_above_hull_meV_per_atom": 127, "magnetic_order": "ferrimagnetic"}, "notes_on_the_results": {"notes": ["Since this calculation closes the gap, none of the figures below is given as a value.", "In this calculation it is a metal, although the ground state has a gap, so what follows are a metal's couplings and may be far from the insulator's. Its spins are Cu 0.67 and Ru 2.33 μB, with what they induce around them.", "The chief couplings in meV, each with the first atom's number of such neighbours and how their spins lie: Cu–Ru −24.2 (1 at 3.21 Å, opposed), −13.7 (1 at 3.44 Å, opposed), −16.2 (1 at 3.58 Å, opposed), −1.8 (1 at 3.61 Å, opposed); Cu–Cu +2.5 (2 at 3.34 Å, parallel), +3.3 (1 at 3.49 Å, parallel); Ru–Ru +6.1 (2 at 4.86 Å, parallel), −7.1 (2 at 5.49 Å, parallel). They are chosen by strength, number and nearness, and the strongest left out is Ru–Ru +5.3 (2 at 5.42 Å, parallel).", "All of one atom's couplings add up to: Cu +58.0, Ru +127 meV. In such a sum each counts as positive where it favours this order. The model fades them out between 7 and 14 Å, and each sum is of the faded ones, though the chief couplings are given whole. In the model, parallel spins lie 75 meV per spin above this order, with the structure held.", "In the model this order is stable against every small turn, so no spiral, canting or other order lies lower.", "In a classical Monte Carlo (UppASD) it orders at 200 K, against 340 K in mean field. Pairs with the small moments of Cu carry 85% of the couplings. Such moments change their size as they turn, which the model leaves out, so the temperatures are rough. The Curie–Weiss temperature is −169 K. In a ferrimagnet the Curie–Weiss temperature describes only the susceptibility far above the transition, and says little about the transition itself.", "Magnons, by UppASD's linear spin-wave theory without anisotropy: their band is 197 meV wide, and the stiffness D of ħω = Dq² is 662 meV Å², the geometric mean of three principal values that run from 320 to 1000. That is an exchange stiffness A of 2.1 pJ/m. The higher magnons would be broadened by the electrons' spin flips.", "The remaining notes are on the crystal's structure and ground state.", "The crystal's relaxation moved far from the starting structure.", "The crystal has moments on Ru, which has no U, and in our tests on such compounds the gap in r²SCAN+U was typically a third of HSE06's."]}, "run_times": {"this_property": ["r²SCAN single point (20 atoms, 54 k-points, spin-polarised, light settings): 15 s on 16 vCPUs (AMD EPYC).", "r²SCAN single point with exchange couplings (20 atoms, 441 k-points, spin-polarised): 1.9 h on 32 vCPUs (AMD EPYC).", "UppASD, classical Heisenberg Monte Carlo temperature scan with the model's ground state and spin waves (6 spins and 790 couplings per cell, supercells of some thousands of spins): 38 s on 16 vCPUs (AMD EPYC).", "Together these used 62 vCPU-hours."]}}